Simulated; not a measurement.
{"formula": "Ca3Sn2N2", "space_group": "I4/mmm", "property": "electric field gradients and quadrupole couplings", "method": {"name": "r²SCAN", "program": "dft", "known_error": "In our tests on 74 crystals, 83 quadrupole couplings of various elements lay typically 10% from the measured ones, and within 25% four times in five, though small ones can be far off."}, "notes": ["The gradients are for atoms at rest. Vzz is the tensor's principal value of largest size. A coupling is the size of eQVzz/h, for the isotope's tabulated quadrupole moment Q (Stone, IAEA, INDC(NDS)-0833, 2021). A site's number counts its element's sites in the structure's order.", "Spin–orbit coupling is left out, which can move the gradients at and beside Sn. In our tests it moved some heavy elements' by next to nothing, and Bi's in Bi₂Se₃ by over half."], "caution": "Some of these results are doubtful; see the notes after them.", "values": {"sites": {"Ca1": {"Vzz_1e21_V_per_m2": -1.54, "asymmetry": 0.0, "isotope": "43Ca", "quadrupole_coupling_size_MHz": 1.52, "highest_NQR_line_MHz": 0.326}, "Ca2": {"Vzz_1e21_V_per_m2": 3.39, "asymmetry": 0.0, "isotope": "43Ca", "quadrupole_coupling_size_MHz": 3.34, "highest_NQR_line_MHz": 0.717}, "Sn": {"Vzz_1e21_V_per_m2": -17.2, "asymmetry": 0.0}, "N": {"Vzz_1e21_V_per_m2": 5.1, "asymmetry": 0.0, "Vzz_axis": "along c (towards a neighbouring Sn)", "isotope": "14N", "quadrupole_coupling_size_MHz": 2.52, "highest_NQR_line_MHz": 1.89}}}, "structure": {"cell": {"a": 3.594, "c": 21.69}, "sites": [["Ca", "2a", 0, 0, 0], ["Ca", "4e", 0, 0, 0.1986], ["Sn", "4e", 0, 0, 0.403], ["N", "4e", 0, 0, 0.3082]], "relaxed_in": "r²SCAN", "starting_structure": "a calculated one, made by putting other elements into a structure from the Materials Project or the Crystallography Open Database and relaxing it with the learned potential PET-OMat"}, "ground_state": {"method": "r²SCAN", "program": "dft", "energy_above_hull_meV_per_atom": 1, "magnetic_order": "none"}, "notes_on_the_results": {"notes": ["By Löwdin's projections, N's p orbital along the axis of Vzz holds 1.26 electrons, and the two across it 1.52 each on average. These counts move charge from anions to cations, so they compare only between sites with like neighbours, and to about 0.03 electron. In our tests such counts followed large changes of a gradient, but not always those of about 10%.", "At Ca1, Ca2 and Sn, a coarser mesh of k-points may change the gradient by up to a quarter, or by 0.04 × 10²¹ V/m² where it is small."]}, "run_times": {"this_property": ["r²SCAN single point with electric field gradients (7 atoms, 3,125 k-points): 11 s on 16 vCPUs (AMD EPYC).", "r²SCAN single point with electric field gradients (7 atoms, 1,323 k-points): 18 s on 4 vCPUs (AMD EPYC).", "r²SCAN single point (7 atoms, 675 k-points): 13 s on 4 vCPUs (AMD EPYC).", "Together these used 5.0 vCPU-minutes."]}}